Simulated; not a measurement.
{"formula": "RbHoSiSe4", "space_group": "P2_1/m", "property": "effective masses", "method": {"name": "r²SCAN+rVV10 without spin–orbit coupling or phonons, as the bare bands' conductivity masses, averaged over each edge's carriers at 300 K", "program": "Our DFT code and BoltzTraP2 26.3.1", "known_error": "We have no test with 4f electrons in the core, and in our tests against HSE06 with spin–orbit coupling, r²SCAN's mean masses were 8% off for the electrons of 12 semiconductors and 13% off for the holes of nine, which were mostly too light."}, "notes": ["A carrier's mass is the harmonic mean over directions.", "The distance to the next band is the least at one k-point, among the states within 0.1 eV of the edge.", "Real 4f levels, which are left out, can lie within the gap, and then take the place of a band edge.", "Coordinates of k are in the reciprocal axes of the conventional cell.", "The remaining notes are on the crystal's structure and ground state.", "Ho is calculated as trivalent, with its 4f electrons held in the core, so their moment and levels are left out. Its PAW file is pslibrary's, regenerated with an added f projector that was set by agreement with VASP.", "The gap in r²SCAN+rVV10 is usually too narrow, but the 4f levels that are left out, above all Pr's and Tb's, can really lie inside a wide gap, and make the real one narrower still."], "structure": {"cell": {"a": 6.559, "b": 6.903, "c": 9.181, "beta": 108.85}, "sites": [["Rb", "2e", 0.2492, 0.25, 0.441], ["Ho", "2e", 0.2712, 0.25, 0.9494], ["Si", "2e", 0.7171, 0.25, 0.8296], ["Se", "2e", 0.911, 0.25, 0.6684], ["Se", "2e", 0.9303, 0.25, 0.0769], ["Se", "4f", 0.4856, 0.5052, 0.7913]], "relaxed_in": "r²SCAN+rVV10", "starting_structure": "a calculated one from the Alexandria database"}, "values": {"electron_mass_mₑ": 0.76, "electron_masses_by_direction_mₑ": {"along b": 0.43, "at 2° from a": 0.64, "at 2° from the normal to the ab plane": 17}, "electron_density_of_states_mass_mₑ": 1.6, "effective_density_of_conduction_states_at_300_K_per_cm3": 5.2e+19, "conduction_bottom_at": "zone-boundary point k = (0.5, 0, −0.5)", "distance_to_the_next_conduction_band_eV": 0.35, "hole_mass_mₑ": 0.89, "hole_masses_by_direction_mₑ": {"along b": 0.34, "along a": 4.5, "normal to the ab plane": 5.5}, "hole_density_of_states_mass_mₑ": 1.8, "effective_density_of_valence_states_at_300_K_per_cm3": 6e+19, "valence_top_at": "Γ", "distance_to_the_next_valence_band_eV": 0.29}, "ground_state": {"method": "r²SCAN+rVV10", "program": "our DFT code", "energy_above_hull_meV_per_atom": 0, "magnetic_order_without_4f_moments": "none"}, "run_times": {"this_property": ["Our DFT code, r²SCAN+rVV10 single point with band energies, 6 runs (14 atoms, 24 k-points): from 10 s (bands at 48 k-points) to 28 s (bands at 320 k-points) on 16 vCPUs (Intel Xeon), summing to 2.3 min.", "Our DFT code, r²SCAN+rVV10 single point with band energies (14 atoms, 24 k-points, bands at 1 k-point): 16 s on 4 vCPUs (Intel Xeon).", "BoltzTraP2, band interpolation and Boltzmann transport (14 atoms, 4 bands, 735 irreducible k-points): 25 s on 4 vCPUs (Intel Xeon).", "Together these used 40 vCPU-minutes."]}}